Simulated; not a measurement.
{"formula": "TiW3", "space_group": "Immm", "property": "phonon-limited electrical resistivity", "method": {"name": "Harmonic phonons and their coupling to the electrons by linear response in r²SCAN, without spin–orbit coupling, and then the Boltzmann equation, whose result our own script scales to the converged plasma energy", "program": "dft", "known_error": "In our tests it gave 0.35 to 1.6 times the measured resistivities of 37 compounds, and typically 0.85 times."}, "notes": ["Its metals are perfectly ordered here, and a real alloy of them may not be. The resistivity is the ordered model's. Scattering by disorder is left out, and can far outweigh the phonons', so the disordered alloy's may be many times higher.", "The mesh of phonons stands for a supercell 11 Å wide. The electrons' smearing of 0.4 eV, with which the phonons were calculated, can hide a weak charge-density wave. For the sums over the Fermi surface, the phonons and their coupling were interpolated onto a much denser mesh.", "The resistivity that is given without an axis is the inverse of the conductivity's mean over directions, the mean free path is a mean too, and the plasma energy a root mean square.", "Spin–orbit coupling is left out, which may matter with W.", "In our tests on 20 superconductors, λ in r²SCAN was typically 1.5 times the value inferred from experiment."], "structure": {"cell": {"a": 3.159, "b": 4.448, "c": 9.016}, "sites": [["Ti", "2a", 0, 0, 0], ["W", "2c", 0.5, 0.5, 0], ["W", "4j", 0.5, 0, 0.2562]], "relaxed_in": "r²SCAN", "starting_structure": "a calculated one, made by putting other elements into a structure from the Materials Project or the Crystallography Open Database and relaxing it with the learned potential PET-OMat"}, "values": {"resistivity_300K_microohm_cm": 12, "resistivity_by_axis_300K_microohm_cm": {"a": 9.7, "b": 11, "c": 16}, "resistivity_rise_300K_percent_per_K": 0.38, "resistivity_77K_microohm_cm": 1.4, "resistivity_of_8nm_wire_along_best_of_three_axes_300K_microohm_cm": 20, "current_weighted_mean_free_path_300K_nm": 9.3, "drude_lifetime_300K_fs": 13, "electronic_thermal_conductivity_by_wiedemann_franz_300K_W_per_m_K": 64, "plasma_energy_eV": 5.8, "plasma_energy_by_axis_eV": {"a": 6.3, "b": 6.0, "c": 4.8}, "root_mean_square_fermi_speed_1e6_m_per_s": 0.52, "states_of_both_spins_at_fermi_level_per_eV_per_atom": 0.76, "electron_phonon_coupling_lambda": 0.37, "transport_electron_phonon_coupling": 0.36, "phonon_energy_below_which_half_of_the_transport_coupling_lies_meV": 21, "phonon_energy_below_which_half_of_the_resistivity_at_77K_lies_meV": 18}, "ground_state": {"method": "r²SCAN", "program": "dft", "energy_above_hull_meV_per_atom": 23, "magnetic_order": "none"}, "notes_on_the_results": {"notes": ["In μΩ cm, the resistivity is 1207 times the transport coupling, λ_tr, over the square of the plasma energy in eV, times 0.93 for how fully 300 K excites the phonons, and times 0.95 for the rest: the current favours the states that scatter least, and the bands change within kT of the Fermi level. The rise with temperature and the value at 77 K are by Ziman's formula, which at 77 K lay 10 to 80% above the full Boltzmann equation in our tests.", "The wire is a square one along a, the best of three directions at right angles, whose walls scatter every electron diffusely. Wires in other directions may differ: in our two tests on cubic metals, they gave up to 7% more in NiAl, and about twice as much in ReO₃.", "The mean free path isn't scaled to the converged plasma energy, and its convergence with the mesh for the Fermi surface wasn't checked. With an eighth of the points on the mesh for the Fermi surface, the resistivity comes out 1% higher, and the wire's differs by 5%. The full mesh's density of states is within 3% of the converged one. The phonons' own mesh wasn't refined. At q = (0, 0.5, 0.5) and q = (0.5, 0, 0.5) in the reciprocal axes of the cell that is given, where a distortion would double the primitive cell, the phonons are merely interpolated, so an instability there could be missed."]}, "run_times": {"this_property": ["r²SCAN single point (4 atoms, 135 k-points): 4 s on 4 vCPUs (Intel Xeon 6975P-C).", "r²SCAN relaxation (4 atoms, 576 k-points, 5 steps): 7 s on 4 vCPUs (AMD EPYC).", "r²SCAN relaxation (4 atoms, 3,456 k-points, 4 steps): 12 s on 16 vCPUs (AMD EPYC).", "r²SCAN DFPT electron–phonon coupling with its ground state, Boltzmann resistivity and Eliashberg equations (4 atoms, 864 k-points, 32-point q-mesh, 16,384-point fine k- and q-mesh): 34 min on 60 vCPUs (AMD EPYC).", "Together these used 34 vCPU-hours."]}}